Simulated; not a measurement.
{"property": "binding energies and charge levels of a defect pair", "host": "bixbyite In₂O₃", "formula": "In2O3", "space_group": "Ia-3", "defect": "Sn on a site of In next to W on a site of In", "symbol": "Sn_In–W_In", "method": "The defects' values and the gaps are calculated by DFT, and not measured. The main ones are the hybrid HSE06's, with PBE0's and r²SCAN's beside them where those were obtained. The program is the DFT code, a plane-wave PAW code, at 420 eV, with one mean-value k-point in each supercell. In every functional the cell is held at r²SCAN's lattice, and the host's sites and the distances between them are r²SCAN's. At each charge r²SCAN relaxed many starts in the small cell (sites, bonds made or broken, spins and random moves), and the best of those in the main cell. HSE06 then relaxed the best few at the charges that might be stable, with further starts where a carrier might settle on one atom. PBE0, whose gap is wider, relaxed HSE06's lowest states again. Charged cells have Kumagai and Oba's correction (Phys. Rev. B 89, 195205), by our own code, with the static permittivity. Band edges are the perfect crystal's in the same functional, a hybrid's from a coarse mesh plus r²SCAN's change to a fine one, and they aren't shifted to the measured gap. As a check of the size, r²SCAN's lowest structures were relaxed again in the large cell. There is no spin–orbit coupling, dispersion term or vibrational energy. Each run's spin is collinear and fixed. Open shells with no net spin were tried only on dangling bonds in a covalent crystal, or where some moments had turned over by themselves. Holes on separate anions were mostly tried only with parallel spins, so their net spin is undecided.", "known_error": "Against 60 measured levels of pairs, most of them in Si and none a deep one in an oxide, this method's HSE06 missed by 0.09 eV on average and by at most 0.42, so close levels or spins may be in the wrong order, and 14 of the 60 came out metastable or at or beyond a band's edge. Against 18 measured binding energies HSE06 missed by 0.21 eV on average and by at most 0.74, nearly always binding too strongly. Other functionals' values weren't checked against measurements. Levels in wide-gap oxides and nitrides are probably less sure, since they move with the share of exact exchange. The large cell moved about 95% of r²SCAN's levels and bindings by 0.09 eV or less, though it tends to move a layered host's further. Searching 61 defects again, with three times the random moves, found a lower state in HSE06 for 5 of them, by 0.2 to 0.5 eV, and at 7 of 183 stable charges.", "definitions": "The two parts are nearest neighbours of their kinds of site, and an interstitial lies beside its partner or on an atom beside it. A binding energy is the separate parts' energy less the pair's, so it's positive where they attract. At a fixed charge the parts share it in the cheapest way that their counted states allow, which may leave a hole (h⁺) or an electron (e⁻) to the crystal. At a given Fermi level each has its own stable charge, and electrons come and go at that level. A neutral defect is the lowest of its neutral state and its charged ones with their carriers given to the crystal, at the band's edge or self-trapped. Each charge has the lowest sites, shape and spin that were found for it, so a level may join states on unlike sites. Levels are thermodynamic. Stable charges, structures and unlabelled values are HSE06's. A level at or just beyond an edge is of a localised state, and may lie inside the real gap, above all where HSE06's is too narrow. Another functional's values are for the same charges, from its own valence band, and may lie outside its own gap. They're left out where no such state was obtained in it, or its lowest isn't counted. A state isn't counted if a carrier has over 30% of its weight spread on the far half of the atoms, so shallow, hydrogen-like levels are missing, and such a donor or acceptor shows as charged across the gap. Nor is one in which the host breaks down at an extreme charge, by joining its anions with more holes than the parts bring or by further atoms leaving their sites, though most that have a milder charge's shape do count, as do most pairs with v_O at +2. Such states weren't searched in full. A state's energy is its cell's less the perfect cell's, with its electrons exchanged at the valence band's top and no reservoir for its atoms. Its nearest atoms are in Å from its middle. An atom's moment is the spin in its share of the cell, which can be a neighbour's dangling bond's. A small v is a vacancy.", "band_gap_eV": {"HSE06": 2.6, "PBE0": 3.3, "r2SCAN": 1.66}, "binding_energies": {"at_fixed_charge": [{"reaction": "Sn_In(+1) + W_In(+3) → Sn_In–W_In(+4)", "binding_eV": {"HSE06": -0.99, "PBE0": -0.99, "r2SCAN": -0.99, "r2SCAN_in_the_large_cell": -1.0}}, {"reaction": "Sn_In(+1) + W_In(+3) + e⁻ → Sn_In–W_In(+3)", "binding_eV": {"HSE06": -0.51}}], "by_fermi_level_in_HSE06": [{"fermi_level": "the host's own trapped hole's", "reaction": "Sn_In(+1) + W_In(+3) → Sn_In–W_In(+4)", "binding_eV": {"HSE06": -0.99}}, {"fermi_level": "mid-gap", "reaction": "Sn_In(+1) + W_In(+3) → Sn_In–W_In(+4)", "binding_eV": {"HSE06": -0.99}}, {"fermi_level": "the conduction band's bottom", "reaction": "Sn_In(+1) + W_In(+3) + e⁻ → Sn_In–W_In(+3)", "binding_eV": {"HSE06": -0.51}}], "between_neutral_defects_in_HSE06": {"binding_eV": {"HSE06": -0.51}, "with_their_carriers_in_the_crystal": ["Sn_In–W_In(+3)", "Sn_In(+1)", "W_In(+3)"]}}, "stable_charges_in_HSE06": [4, 3], "charge_transition_levels": [{"transition": "(+4/+3)", "above_valence_band_eV": {"HSE06": 2.13, "PBE0": 2.5, "r2SCAN": 1.5}, "below_conduction_band_in_HSE06_eV": 0.48}], "parts_alone": {"Sn_In": {"stable_charges_in_HSE06": [1], "charge_transition_levels": []}, "W_In": {"stable_charges_in_HSE06": [3], "charge_transition_levels": [], "levels_at_or_just_beyond_an_edge_in_HSE06": [{"transition": "(+3/+2)", "above_valence_band_eV": {"HSE06": 2.62, "PBE0": 3.0, "r2SCAN": 1.94}, "below_conduction_band_in_HSE06_eV": -0.01, "below_conduction_band_in_PBE0_eV": 0.31}]}}, "states": [{"method": "HSE06", "charge": 4, "stable_for_fermi_levels_eV": [0.0, 2.13], "net_spin_μB": 0, "structure": "One Sn lies on a 6-fold site of In, with 6 O at 2.06 to 2.22 Å. One W lies on a 6-fold site of In, with 6 O at 1.85 to 2.10 Å. Those two atoms are 3.83 Å apart.", "energy_eV": {"HSE06": -5220.278}, "of_which_Kumagai_Oba_correction_eV": 2.319, "nearest_atoms": ["Sn 1.43 0.00 1.28", "W -1.43 0.00 -1.28", "O -0.04 -0.79 -2.21", "O -1.97 1.17 -2.60", "O -2.04 -1.14 0.08", "O -0.04 0.77 -0.20", "O 2.72 -0.87 2.62", "O 0.51 1.38 2.50", "O 2.69 1.35 0.35", "O -2.60 -1.30 -2.37", "O 2.30 -1.33 -0.05", "O 0.03 -1.28 2.12", "O -2.58 1.36 -0.17"], "next_state_found": {"method": "HSE06", "higher_by_eV": {"HSE06": 0.11}, "net_spin_μB": 0, "structure": "One Sn lies on a 6-fold site of In, with 6 O at 2.02 to 2.25 Å. One W lies on a 6-fold site of In, with 6 O at 1.85 to 2.10 Å. Those two atoms are 3.87 Å apart."}}, {"method": "HSE06", "charge": 3, "stable_for_fermi_levels_eV": [2.13, 2.6], "net_spin_μB": 1, "structure": "One Sn lies on a 6-fold site of In, with 6 O at 2.03 to 2.18 Å. One W lies on a 6-fold site of In, with 6 O at 1.88 to 2.20 Å. Those two atoms are 3.37 Å apart. Its largest moments, in μB, are 0.72 on W.", "energy_eV": {"HSE06": -5218.15}, "of_which_Kumagai_Oba_correction_eV": 1.352, "nearest_atoms": ["Sn 1.09 -1.28 -0.15", "W -1.09 1.28 0.15", "O 0.11 2.61 0.71", "O -2.25 -0.10 0.74", "O -1.98 2.29 -1.22", "O -0.18 0.17 -1.18", "O 2.57 -2.18 0.91", "O 2.52 -0.31 -1.26", "O 0.39 -2.51 -1.67", "O -0.12 -2.59 0.99", "O -2.44 2.41 1.36", "O 0.34 0.09 1.33"], "next_state_found": {"method": "HSE06", "higher_by_eV": {"HSE06": 0.12}, "net_spin_μB": 1, "structure": "One Sn lies on a 6-fold site of In, with 6 O at 2.06 to 2.19 Å. One W lies on a 6-fold site of In, with 6 O at 1.90 to 2.16 Å. Those two atoms are 3.38 Å apart. Its largest moments, in μB, are 0.70 on W."}}], "search": {"charges_tried": [2, 3, 4, 5], "r2SCAN_relaxations_in_the_small_cell": 192, "r2SCAN_relaxations_in_the_main_cell": 13, "HSE06_relaxations": 6}, "host_crystal": {"lattice": "relaxed in r²SCAN", "primitive_cell_Å": ["5.0785 5.0785 5.0785", "5.0785 -5.0785 -5.0785", "-5.0785 5.0785 -5.0785"], "atoms_Å": ["In 0.0000 0.0000 0.0000", "In 0.0000 5.0785 0.0000", "In 0.0000 0.0000 -5.0785", "In 5.0785 0.0000 0.0000", "In -2.1945 5.0785 -2.5393", "In 7.2731 0.0000 -2.5393", "In 2.1945 0.0000 -2.5393", "In 2.8840 5.0785 -2.5393", "In 2.5393 2.8840 0.0000", "In 2.5393 2.1945 -5.0785", "In 7.6178 2.1945 0.0000", "In -2.5393 2.8840 -5.0785", "In 0.0000 2.5393 -7.2731", "In 5.0785 2.5393 2.1945", "In 5.0785 2.5393 -2.8840", "In 0.0000 2.5393 -2.1945", "O 0.9685 1.4232 -3.7361", "O 4.1100 3.6553 -1.3424", "O -0.9685 3.6553 -3.7361", "O 6.0471 1.4232 -1.3424", "O 0.9685 8.7339 -1.3424", "O 4.1100 -3.6553 -3.7361", "O -0.9685 6.5017 -1.3424", "O 6.0471 -1.4232 -3.7361", "O 1.3424 6.0471 -3.6553", "O 3.7361 -0.9685 -1.4232", "O 1.3424 4.1100 -1.4232", "O 3.7361 0.9685 -3.6553", "O 3.7361 6.0471 3.6553", "O 1.3424 -0.9685 -8.7339", "O 3.7361 4.1100 1.4232", "O 1.3424 0.9685 -6.5017", "O 1.4232 6.4210 0.9685", "O 3.6553 -1.3424 -6.0471", "O 3.6553 6.4210 -0.9685", "O 1.4232 -1.3424 -4.1100", "O 3.6553 3.7361 -4.1100", "O 1.4232 1.3424 -0.9685", "O 1.4232 3.7361 -6.0471", "O 3.6553 1.3424 0.9685"], "static_permittivity_in_r2SCAN_xx_yy_zz": [10.5, 10.5, 10.5], "supercells": {"small": {"atoms": 80, "nearest_image_Å": 10.2}, "main": {"atoms": 160, "nearest_image_Å": 14.4, "matrix": [[-1, 1, 0], [-1, -1, -2], [-1, -2, -1]], "k_point": [-0.02, 0.52, -0.25]}, "large": {"atoms": 320, "nearest_image_Å": 17.6}}}, "notes_on_the_results": {"notes_with_values_in_HSE06_unless_they_name_another_method": ["In HSE06 the host traps a hole by itself, 0.11 eV from the band's edge, so a further one that a defect holds no more than 0.05 eV deeper isn't counted."]}, "run_times": ["search of many r²SCAN relaxations, four at a time, in the small cell, 8 runs (80 atoms): 448 to 3,166 s each on 16 vCPUs (AMD EPYC).", "r²SCAN relaxation, in the main cell, 14 runs: 64 to 400 s each on 8 vCPUs (AMD EPYC).", "HSE06 band edges, in the primitive cell (40 atoms): 15 s on 32 vCPUs (AMD EPYC).", "r²SCAN band edges, in the primitive cell, 2 runs (40 atoms): 7 to 12 s each on 32 vCPUs (AMD EPYC).", "HSE06 relaxation, in the main cell, 7 runs: 6 to 21 s each on one H100.", "r²SCAN relaxation, in the large cell: 54 s on 32 vCPUs (AMD EPYC).", "r²SCAN relaxation, in the large cell, 2 runs: 8 to 18 s each on one H100.", "PBE0 relaxation, in the main cell, 3 runs: 7 to 18 s each on one H100.", "PBE0 band edges, in the primitive cell (40 atoms): 12 s on 32 vCPUs (AMD EPYC)."]}